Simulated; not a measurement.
{"formula": "Sc4NiC2", "space_group": "Cmcm", "property": "a calculation that gave no result", "of": {"calculation": "magnetocrystalline anisotropy", "settings": {"functional": "r2SCAN", "self-consistent": false}}, "method": {"name": "magnetocrystalline anisotropy, for the crystal as relaxed in r²SCAN", "program": "dft"}, "notes": ["The remaining notes are on the crystal's structure and ground state.", "r²SCAN can give a metal moments that are too large, or that the real one lacks, and can choose the wrong order."], "caution": "The crystal's structure or ground state is in some doubt; see the notes after the results.", "structure": {"cell": {"a": 3.381, "b": 10.995, "c": 11.751}, "sites": [["Sc", "4a", 0, 0, 0], ["Sc", "4c", 0, 0.4444, 0.25], ["Sc", "8f", 0, 0.2669, 0.6055], ["Ni", "4c", 0, 0.1199, 0.25], ["C", "8f", 0, 0.366, 0.0667]], "relaxed_in": "r²SCAN", "starting_structure": "a calculated one from the Alexandria database"}, "ground_state": {"method": "r²SCAN", "program": "dft", "energy_above_hull_meV_per_atom": 108, "magnetic_order": "ferromagnetic", "kind_of_order_is_decided_in_this_method": false}, "notes_on_the_results": {"notes": ["The anisotropy is not settled, since the spins' response to spin–orbit coupling could not be solved.", "The remaining notes are on the crystal's structure and ground state.", "The magnetic order is undecided, since the lowest states are too close to rank with confidence."]}, "run_times": {"this_calculation": ["r²SCAN single point with force-theorem magnetic anisotropy, stopped by an error (14 atoms, 192 k-points, spin-polarised): 70 s on 16 vCPUs (Intel Xeon)."]}}